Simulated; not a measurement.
{"formula": "GaAlSb2", "space_group": "P-4m2", "property": "vacancy", "of": {"defect": "Sb vacancy", "charge": 0}, "method": {"name": "r²SCAN+rVV10 supercell, relaxed in a fixed cell", "program": "dft", "known_error": "In 25 pure metals the vacancy's energy was 0.3 eV from the measured one on average and up to 1.1 eV off, and five vacancies other than O's in compounds with a gap were 0.2 to 1.1 eV too low; no alloy or metallic compound was checked, and of magnetic compounds only two oxides, whose O vacancies were 0.3 and 0.9 eV too high."}, "notes": ["It is in a supercell of 64 atoms that repeats every 12.3 Å.", "In the compound the chemical potential of Sb is at most its element's, and wherever it is lower, the vacancy costs less by as much.", "Only the neutral defect was calculated, though in a crystal with a gap a charged one may cost less.", "The values leave out spin–orbit coupling.", "The remaining notes are on the crystal's structure and ground state.", "Without spin–orbit coupling, a narrow gap in r²SCAN+rVV10 of a compound of Sb, Te, Hg or Tl can be too wide as well as too narrow.", "With spin–orbit coupling a gap in r²SCAN+rVV10 is usually too narrow, so it needn't be nearer the real one than the gap without."], "values": {"formation_energy_with_its_atom_put_in_its_element_eV": 3.66, "the_same_with_no_atom_moved_eV": 4.16, "element_as": "rhombohedral Sb (space group R-3m)", "change_of_net_moment_muB": null}, "structure": {"cell": {"a": 4.338, "c": 6.129}, "sites": [["Ga", "1a", 0, 0, 0], ["Al", "1c", 0.5, 0.5, 0.5], ["Sb", "2g", 0, 0.5, 0.2487]], "relaxed_in": "r²SCAN+rVV10", "starting_structure": "an ordered model of a disordered alloy, made by putting other elements into a structure from the Materials Project or the Crystallography Open Database and relaxing it with the learned potential PET-OMat"}, "ground_state": {"method": "r²SCAN+rVV10", "program": "dft", "energy_above_hull_meV_per_atom": 4, "magnetic_order": "none"}, "notes_on_the_results": {"notes": ["Relaxing moves the nearest atoms: 2 Ga by 0.46 Å inwards on average; 2 Al by between 0.86 Å inwards and 0.40 Å outwards. The distances that shorten by 0.4 Å or more, to under 3.6 Å, are 2 Al–Ga from 4.34 to 3.04 Å.", "It has a moment of 0.33 μB. This cell's electrons don't divide between the spins in whole numbers, as a lone defect's would, so its moment is unsure. The crystal's gap in r²SCAN+rVV10 is 0.74 eV, and the vacancy leaves 0.3 electrons in it, about 0.2 eV above the valence band (from 0.0 to 0.5 eV in this cell), and 1.0 empty states in it, about 0.2 eV above the valence band (from −0.1 to 0.5 eV in this cell).", "A learned potential (PET-OMat) gave DFT its first guess. It also pushed the atoms around this vacancy to look for other minima, and the lowest that it reached in that way led DFT to the form that counts. Such a search can miss a still lower one. Also relaxed: the same site from its first guess, 0.07 eV higher (its largest move is Al's 0.46 Å and its highest filled level lies about 0.4 eV above the valence band)."]}, "run_times": {"this_property": ["The learned potential PET-OMat, relaxations of a supercell with a vacancy (63 atoms, 1 defect position): 39 s on 16 vCPUs (Intel Xeon).", "r²SCAN+rVV10 relaxation in a fixed cell, 7 runs (9 k-points): from 38 s (63 atoms, 6 steps) to 92 s (63 atoms, 9 steps) on 16 vCPUs (AMD EPYC), summing to 7.4 min.", "r²SCAN+rVV10 single point, 9 runs (63 atoms, spin-polarised): from 54 s (9 k-points) to 3.1 min (3×3×3 k-mesh) on 16 vCPUs (AMD EPYC), summing to 13 min.", "r²SCAN+rVV10 single point, 2 runs (4 atoms): 5 s (144 k-points) and 7 s (432 k-points) on 4 vCPUs.", "Together these used 5.7 vCPU-hours.", "Its runs, timed or not, include those on the perfect crystal, but not any shared ones behind its element's energy."]}}